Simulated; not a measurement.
{"title": "Selective deposition: a molecule's loss from a full layer of BuSH [butanethiol] on bare amorphous HfO₂, by heat", "notation": "A star marks what is bound to the surface. Where an atom or a bond is called the face's, it may be the layer's.", "scope": "Only a few sorts of loss were searched, and “the by-product” is whatever leaves the layer. The molecule's going back as it came isn't among them. A step that takes a proton of the face's was tried only for a molecule with one nearby. No other isomer of what leaves was searched.", "series": [{"series": "Selective deposition: a molecule's loss from a layer of BuSH [butanethiol] on each surface, by heat", "what_changes": "the surface"}, {"series": "Selective deposition: a molecule's loss from a layer of each inhibitor on bare amorphous HfO₂, by heat", "what_changes": "the inhibitor"}], "method": {"slab": "The slab was cut from a glass that the learned potential PET-MAD-S 1.6 quenched from the melt, and that r²SCAN+rVV10 relaxed to zero stress. Its lower part is held, and carries three split water molecules. That potential placed the water, and annealed the slab, and r²SCAN+rVV10 then chose among several forms. It carries a layer of C₄H₉S and H from BuSH, held by S–Hf bonds (BuSH → C₄H₉S* + H*), with 1 in the cell, or 0.8 per nm². Learned potentials proposed that packing, and it's full by our own criterion. For each sort of loss up to three molecules were tried, from the half that the potential finds better held (or the nearest pairs, for a disulfide), and the easiest is given. A weaker one may go sooner, and the last ones later. For this record DFT relaxed all but the 49 held atoms of the slab's 108 (Hf₂₈C₄H₁₆SO₅₉), in a periodic cell of 11.05 by 10.82 Å at 92° (1.19 nm²) that is 30 Å high.", "dft": "Plane-wave PAW DFT, with a cutoff of 540 eV (around which the plane waves fade out), the Γ point alone, Gaussian smearing of 0.01 eV and a dipole correction. Each gas is one molecule in a box, at the same cutoff. Structures were converged on r²SCAN+rVV10's own forces, to 0.03 eV/Å unless a doubt says otherwise, by our optimiser, in which a learned potential only chooses the next point. Each energy is then a single point with a search for lower electronic states, magnetic ones included. The values in HSE06-D3(BJ), optB88-vdW, rev-vdW-DF2 and ωB97M-V are such single points on r²SCAN+rVV10's structures, and not those methods' own minima or saddles.", "search_for_reactions": "The sorts of reaction were chosen by rule, from the molecule's groups and the face's sites. Each was searched with the potential PET-MAD (PET-MAD-S 1.6, learned from r²SCAN without spin), with D3(BJ) added, from many conformers at a few sites of each kind, by climbing from half-made bonds and by driving them. DFT followed the likeliest paths of the likeliest sorts, going by their tops and by how firmly their products are held. A product is its own path's, and a lower one may lie at another site. A saddle has a negative curvature in DFT, and was followed down on both sides. No barrier was searched for between the layer and a path's own start. A lower path, or another reaction altogether, may exist.", "warnings": "The optimiser's points go through the program's interface for dynamics, which can warn of a trajectory's energy whenever the search jumps to an unrelated structure. A real change of electronic state at a given structure shows against its single point, and is then listed as a doubt.", "states": "All of these are r²SCAN+rVV10's, unless a key names another method. An atom's number is its place in the cell, and a bonded neighbour is any atom within about 1.3 times the sum of the covalent radii, which at a saddle can be a mere contact. Energies count from the surface before the step, with any arriving gas far away. An imaginary wavenumber is from DFT's curvature along a direction that the optimiser's model gave, so its size is a lower limit. A slab's gap and edges are those of the whole thin slab at its k-points, surface states and underside included, so they aren't the material's own. Where a molecule has no bound empty level, its LUMO is a state of its box. The dipole is the whole cell's, and is positive where its positive end is on top. Lists of vibrations hold the other atoms still, and so can give a smaller imaginary one. Positions are those of the molecule and the atoms that hold it, with the vacuum along +z."}, "known_errors": ["This method's transition states missed our check against measurements: r²SCAN+rVV10 put 18 of 19, mostly of small molecules on silicon and metals, lower against the gas than experiments do, and was off by 0.38 eV on average (76% of their mean size, or 3.7 decades in a rate at 250 °C), and rev-vdW-DF2 by 0.30 eV (59%). A second check judged r²SCAN+rVV10's mean errors by pass marks that we fixed beforehand. Its measurements are mostly of small molecules, and its desorptions mostly of weakly bound ones, near 200 K. The 55 free-energy barriers to desorption from metals were 22% off, mostly too high, which passes, but is no better than guessing one value for all (rev-vdW-DF2 was 30% off, mostly too low, and misses). Without Au and Ag r²SCAN+rVV10's error is 32%, which would miss. The 31 on bare oxides and graphite were 18% off, which passes (rev-vdW-DF2 was 29% off, and misses). The 20 prefactors of desorption were 1.5 decades off, mostly too high, which only just passes, but is no better than guessing one value for all. The 16 free-energy barriers to a first reaction on metals were 26% off, mostly too low, which misses (rev-vdW-DF2 was 26% off, mostly too low, and misses). The 14 free-energy barriers to a layer's decomposition on metals were 51% off, mostly too high, which misses, and is no better than guessing one value for all (rev-vdW-DF2 was 50% off, and misses). The worst was four times too high, in a perfect layer that left its fragments no free site, and 3 more layers gave no value. The 10 chances that a precursor reacts at a collision were 4.2 decades off, too high in 8, which misses, and is no better than guessing one value for all (rev-vdW-DF2 was 4.0 decades off, too high in 8, and misses). About half of those references are our estimates from the dose that saturates a face, whereas the calculation is for its best site. The 12 chances that H₂ or CH₄ reacts at a collision with a metal were 1.6 decades off, too high in 12, which passes (rev-vdW-DF2 was 1.0 decades off, too high in 10, and passes). The 43 full layers' densities were 27% off, which misses. On metals the outcome was right for 42 of 43 molecules that react on heating, and 18 of 27 that leave whole, which misses. Another 5 of its slowest cases hadn't ended. No rate was checked for a precursor of Mo, Ru or Hf, on a native oxide, or for any precursor on a layer.", "Outside the rates, energies are electronic ones, extrapolated to no smearing, with no zero-point, thermal or entropy terms and no spin–orbit coupling. They hold for this slab and coverage, and the slab's size wasn't varied for this case.", "The layer is one small, perfect patch, and its neighbours' rearranging adds noise to every energy. A molecule beside a gap, a step or an earlier loss may go much sooner. One that has made further bonds to the face or to its neighbours, which this layer leaves out, may go much later.", "These are calculated steps on ideal slabs, and no forecast of whether or where a film grows, even where the methods agree. A rule that we built on such steps called 22 of 50 published cases of selective deposition rightly (44%), where always saying “no selectivity” gets 25."], "doubts": ["This is one patch of 1.2 nm² of one glass, whose sites differ from each other and from other patches'."], "reactions": [{"sort": "loss of an alkene", "equation": "C₄H₉S* → C₄H₈ + S* + H*", "reacting_bonds": {"where_the_path's_search_began": "with a hydrogen going to an O atom bonded to two Hf, for the first molecule that was tried", "bonds_to_form": ["H105–O77"], "bonds_to_break": ["S98–C97", "C96–H105"]}, "outcome": "Three saddles were found on the path.", "values": [{"quantity": "energy of the highest saddle, from the surface before it", "eV": {"r²SCAN+rVV10": 2.44, "HSE06-D3(BJ)": 2.66, "optB88-vdW": 2.31, "rev-vdW-DF2": 2.31, "ωB97M-V": 2.83}, "agreement": "The slab's 5 methods with dispersion agree on the sign, and span 0.52 eV, or 21% of r²SCAN+rVV10's value."}, {"quantity": "reaction energy with all the products on the surface, from the surface before it", "eV": {"r²SCAN+rVV10": 0.74, "HSE06-D3(BJ)": 0.73, "optB88-vdW": 0.75, "rev-vdW-DF2": 0.76, "ωB97M-V": 0.66}, "agreement": "The slab's 5 methods with dispersion agree on the sign, and span 0.10 eV, or 14% of r²SCAN+rVV10's value."}, {"quantity": "reaction energy with the by-product in the gas, from the surface before it", "eV": {"r²SCAN+rVV10": 1.32, "HSE06-D3(BJ)": 1.41, "optB88-vdW": 1.36, "rev-vdW-DF2": 1.25, "ωB97M-V": 1.25}, "agreement": "The slab's 5 methods with dispersion agree on the sign, and span 0.16 eV, or 12% of r²SCAN+rVV10's value."}, {"quantity": "desorption energy of the by-product, which includes the surface's relaxation afterwards, with no barrier searched for", "eV": {"r²SCAN+rVV10": 0.58, "HSE06-D3(BJ)": 0.68, "optB88-vdW": 0.62, "rev-vdW-DF2": 0.49, "ωB97M-V": 0.59}, "agreement": "The slab's 5 methods with dispersion agree on the sign, and span 0.19 eV, or 33% of r²SCAN+rVV10's value."}], "notes": ["Where two minima follow each other on the path, the saddle between them wasn't located. They can differ in conformation or in bonding."], "states": [{"state": "the path's start", "is": "a minimum", "energy_eV": 0.12, "lengths_Å": {"H105–O77": 2.65, "S98–C97": 1.84, "C96–H105": 1.1}}, {"state": "intermediate 1", "is": "a minimum", "energy_eV": 0.13, "lengths_Å": {"H105–O77": 2.65, "S98–C97": 1.84, "C96–H105": 1.1}}, {"state": "saddle 1", "is": "a saddle", "energy_eV": 0.39, "lengths_Å": {"H105–O77": 2.97, "S98–C97": 1.84, "C96–H105": 1.1}, "angles_deg": {"C96–H105–O77": 107}, "imaginary_wavenumber_per_cm": 44, "bonded_neighbours_Å": {"O77": "Hf73 1.94, Hf74 1.99", "C96": "H104 1.09, H105 1.10, C97 1.51, C95 1.53", "C97": "H107 1.09, H106 1.09, C96 1.51, S98 1.84", "S98": "C97 1.84, Hf84 2.48", "H105": "C96 1.10"}, "bader_charges_e": {"O77": -1.29, "C96": 0.08, "C97": -0.01, "S98": -0.67, "H105": -0.03}, "gap_eV": {"r²SCAN+rVV10": 3.14, "HSE06-D3(BJ)": 3.99}, "dipole_e_Å": -0.16}, {"state": "intermediate 2", "is": "a minimum", "energy_eV": 0.29, "lengths_Å": {"H105–O77": 3.09, "S98–C97": 1.83, "C96–H105": 1.1}, "other_bonds_since_the_reactants": "Hf24–O81 and Hf55–S98 formed"}, {"state": "saddle 2", "is": "a saddle", "energy_eV": 0.39, "lengths_Å": {"H105–O77": 3.04, "S98–C97": 1.83, "C96–H105": 1.1}, "angles_deg": {"C96–H105–O77": 101}, "imaginary_wavenumber_per_cm": 94, "bonded_neighbours_Å": {"O77": "Hf73 1.94, Hf74 2.01", "C96": "H104 1.09, H105 1.10, C97 1.52, C95 1.53", "C97": "H107 1.09, H106 1.09, C96 1.52, S98 1.83", "S98": "C97 1.83, Hf84 2.62, Hf55 2.73", "H105": "C96 1.10"}, "bader_charges_e": {"O77": -1.29, "C96": 0.08, "C97": -0.02, "S98": -0.69, "H105": -0.02}, "gap_eV": {"r²SCAN+rVV10": 3.75, "HSE06-D3(BJ)": 4.65}, "dipole_e_Å": 0.0, "other_bonds_since_the_reactants": "Hf24–O81 and Hf55–S98 formed, and Hf55–O66 parted"}, {"state": "intermediate 3", "is": "a minimum", "energy_eV": 0.2, "lengths_Å": {"H105–O77": 3.06, "S98–C97": 1.83, "C96–H105": 1.1}, "other_bonds_since_the_reactants": "Hf24–O81, Hf55–S98 and O66–Hf73 formed, and Hf55–O66 parted"}, {"state": "saddle 3", "is": "a saddle", "energy_eV": 2.44, "lengths_Å": {"H105–O77": 1.44, "S98–C97": 2.7, "C96–H105": 1.26}, "angles_deg": {"C96–H105–O77": 155}, "imaginary_wavenumber_per_cm": 866, "bonded_neighbours_Å": {"O77": "Hf73 2.03, Hf74 2.11", "C96": "H104 1.10, H105 1.26, C97 1.40, C95 1.54", "C97": "H106 1.08, H107 1.08, C96 1.40", "S98": "Hf84 2.49, Hf55 2.60", "H105": "C96 1.26"}, "bader_charges_e": {"O77": -1.27, "C96": -0.12, "C97": 0.0, "S98": -1.07, "H105": 0.37}, "gap_eV": {"r²SCAN+rVV10": 2.33, "HSE06-D3(BJ)": 2.97}, "dipole_e_Å": 0.32, "other_bonds_since_the_reactants": "Hf24–O81, Hf55–S98 and O66–Hf73 formed, and Hf55–O66 parted"}, {"state": "the path's end", "is": "a minimum", "energy_eV": 0.74, "lengths_Å": {"H105–O77": 0.98, "S98–C97": 3.62, "C96–H105": 2.26}, "bonded_neighbours_Å": {"O77": "H105 0.98, Hf73 2.09, Hf74 2.21", "C96": "H104 1.09, C97 1.33, C95 1.50", "C97": "H106 1.08, H107 1.09, C96 1.33", "S98": "Hf84 2.45, Hf55 2.48", "H105": "O77 0.98"}, "bader_charges_e": {"O77": -1.34, "C96": -0.06, "C97": -0.08, "S98": -1.15, "H105": 0.61}, "gap_eV": {"r²SCAN+rVV10": 3.45, "HSE06-D3(BJ)": 4.24}, "dipole_e_Å": 0.04, "other_bonds_since_the_reactants": "Hf24–O81, Hf55–S98 and O66–Hf73 formed, and Hf55–O66 parted"}, {"state": "the surface after the step", "is": "a minimum", "lengths_Å": {"H105–O77": 0.96}, "bonded_neighbours_Å": {"O77": "H105 0.96, Hf73 2.11, Hf74 2.23", "S98": "Hf84 2.44, Hf55 2.48", "H105": "O77 0.96"}, "bader_charges_e": {"O77": -1.31, "S98": -1.14, "H105": 0.6}, "gap_eV": {"r²SCAN+rVV10": 3.43, "HSE06-D3(BJ)": 4.2}, "band_edges_from_the_vacuum_eV": {"r²SCAN+rVV10": {"highest_filled": -6.07, "lowest_empty": -2.65}, "HSE06-D3(BJ)": {"highest_filled": -6.49, "lowest_empty": -2.28}}, "dipole_e_Å": -0.21, "other_bonds_since_the_reactants": "Hf24–O81, Hf55–S98 and O66–Hf73 formed, and Hf55–O66 parted"}, {"state": "the leaving gas", "is": "a molecule of C₄H₈", "bonded_neighbours_Å": {"C96": "H104 1.09, C97 1.33, C95 1.50", "C97": "H106 1.08, H107 1.08, C96 1.33"}, "bader_charges_e": {"C96": -0.03, "C97": -0.05}, "homo_lumo_gap_eV": {"r²SCAN+rVV10": 6.05, "HSE06-D3(BJ)": 6.51}}], "vibrations_at_its_top": {"method": "r²SCAN+rVV10, harmonic, with imaginary wavenumbers written as negative", "moving_atoms": "C4H9OS", "zero_point_energy_less_the_reactants_eV": -0.19, "wavenumbers_per_cm": [3260, 3160, 3101, 3088, 3059, 3018, 3011, 2998, 1552, 1505, 1496, 1485, 1480, 1404, 1375, 1327, 1320, 1290, 1215, 1137, 1103, 1032, 1019, 969, 856, 815, 794, 718, 686, 473, 439, 430, 334, 300, 243, 236, 231, 203, 147, 133, 114, 104, 69, 43, -859]}, "positions_Å": {"saddle 3": "Hf55 5.09 -6.16 16.05; Hf73 7.84 0.11 15.22; Hf74 4.97 1.36 16.14; O77 6.47 -0.01 16.71; Hf84 2.41 -4.04 15.41; C94 8.13 -2.65 18.39; C95 7.35 -1.64 19.21; C96 5.88 -1.52 18.78; C97 5.05 -2.63 19.00; S98 3.76 -4.43 17.46; H99 9.16 -2.74 18.74; H100 7.68 -3.65 18.44; H101 8.15 -2.34 17.35; H102 7.80 -0.65 19.11; H103 7.40 -1.90 20.28; H104 5.38 -0.61 19.15; H105 6.03 -1.01 17.64; H106 4.00 -2.51 19.20; H107 5.47 -3.59 19.26", "the surface after the step": "Hf55 4.69 4.75 16.17; Hf73 7.87 0.12 15.18; Hf74 4.91 1.45 16.13; O77 6.49 0.01 16.77; Hf84 2.41 -4.06 15.44; S98 3.61 -4.52 17.52; H105 6.25 -0.81 17.22"}}], "rates": {"about": "Rates are by transition-state theory, from each named method's energies on r²SCAN+rVV10's structures, with a value for each temperature. The spread is the range of the methods' logarithms. rev-vdW-DF2 and optB88-vdW are close kin, so their agreement shows little. Gases are ideal, with their translation, rigid rotation, symmetry number and spin. Calculated vibrations are r²SCAN+rVV10's harmonic ones, of the whole molecule and of the surface's light atoms that it engages. A small imaginary one counts as real, and any under 50 cm⁻¹ is raised to that. Every site is taken to cover 0.2 nm², to match the calculated one, to ignore its neighbours and to trap each molecule that strikes it while it's empty. Desorption follows from that by detailed balance. “At once” marks a constant over kT/h, about 10¹³ s⁻¹, where this theory fails and no spread is given. A reaction's rate is how fast an unreacted site is converted for good, if that were its only reaction. A layer's group that leaves as a molecule counts as lost only once it's in the gas. Tunnelling, other conformers and a weakly bound molecule's free gliding are left out, so the spread isn't the whole error. These are single steps on an ideal face, and not rates of growth.", "celsius": [150, 250, 350, 450], "reactions": [{"equation": "C₄H₉S* → C₄H₈ + S* + H*", "vibrations": "calculated", "over_its_transition_state": {"log10_prefactor_per_second_at_250_C": 13.4, "arrhenius_activation_energy_eV_at_250_C": {"r²SCAN+rVV10": 2.31, "rev-vdW-DF2": 2.18, "optB88-vdW": 2.18, "HSE06-D3(BJ)": 2.53, "ωB97M-V": 2.7}, "log10_rate_constant_per_second": {"r²SCAN+rVV10": [-14.0, -8.8, -5.2, -2.6], "rev-vdW-DF2": [-12.5, -7.6, -4.2, -1.8], "optB88-vdW": [-12.5, -7.6, -4.2, -1.8], "HSE06-D3(BJ)": [-16.7, -10.9, -7.0, -4.2], "ωB97M-V": [-18.7, -12.5, -8.4, -5.3], "spread": [6.2, 4.9, 4.2, 3.5]}}, "log10_reverse_rate_constant_per_second": {"r²SCAN+rVV10": [-7.0, -3.4, -1.0, 0.8], "rev-vdW-DF2": [-5.3, -2.0, 0.2, 1.8], "optB88-vdW": [-5.4, -2.1, 0.1, 1.7], "HSE06-D3(BJ)": [-9.8, -5.6, -2.8, -0.8], "ωB97M-V": [-12.6, -7.9, -4.7, -2.4], "spread": [7.3, 5.9, 4.9, 4.2]}, "desorption_of_its_by_product": {"log10_prefactor_per_second_at_250_C": 16.3, "arrhenius_activation_energy_eV_at_250_C": {"r²SCAN+rVV10": 0.48, "rev-vdW-DF2": 0.39, "optB88-vdW": 0.52, "HSE06-D3(BJ)": 0.58, "ωB97M-V": 0.49}, "log10_rate_constant_per_second": {"r²SCAN+rVV10": [10.6, 11.7, 12.5, 13.0], "rev-vdW-DF2": [11.7, 12.6, "at once", "at once"], "optB88-vdW": [10.2, 11.4, 12.2, 12.7], "HSE06-D3(BJ)": [9.4, 10.8, 11.7, 12.3], "ωB97M-V": [10.5, 11.6, 12.3, 12.9], "spread": [2.3, 1.8, null, null]}}, "log10_rate_per_site_per_second": {"r²SCAN+rVV10": [-14.0, -8.8, -5.2, -2.6], "rev-vdW-DF2": [-12.5, -7.6, -4.2, -1.8], "optB88-vdW": [-12.5, -7.6, -4.2, -1.8], "HSE06-D3(BJ)": [-16.7, -10.9, -7.0, -4.2], "ωB97M-V": [-18.7, -12.5, -8.4, -5.3], "spread": [6.2, 4.9, 4.2, 3.5]}}]}, "run_times": ["r²SCAN+rVV10 relaxation, with the learned potential PET-MAD choosing the steps, 2 runs (96 to 108 atoms): 53 to 107 s each on 16 vCPUs (AMD EPYC, Intel Xeon).", "r²SCAN+rVV10 single point, with a search for lower electronic states, 10 runs (96 to 108 atoms): 90 to 1,641 s each on 16 vCPUs (AMD EPYC, Intel Xeon).", "search for the step's paths with the learned potential PET-MAD and D3(BJ) (108 atoms): 6,275 s on 32 vCPUs (AMD EPYC).", "r²SCAN+rVV10 search for saddles and their ends in the DFT code, with the learned potential PET-MAD choosing the steps (108 atoms): 4,790 s on 16 vCPUs (AMD EPYC).", "r²SCAN+rVV10 relaxation of a molecule in the DFT code, with the learned potential PET-MAD choosing the steps (12 atoms): 58 s on 8 vCPUs (Intel Xeon).", "r²SCAN+rVV10 single point of a molecule in the DFT code, with a search for lower electronic states (12 atoms): 108 s on 8 vCPUs (Intel Xeon).", "rev-vdW-DF2 single point of a molecule in the DFT code, with a search for lower electronic states (12 atoms): 59 s on 8 vCPUs (Intel Xeon).", "optB88-vdW single point of a molecule in the DFT code, with a search for lower electronic states (12 atoms): 59 s on 8 vCPUs (Intel Xeon).", "HSE06-D3(BJ) single point of a molecule in the DFT code, with a search for lower electronic states (12 atoms): 77 s on 8 vCPUs (Intel Xeon).", "ωB97M-V single point of a molecule in the DFT code, with a search for lower electronic states (12 atoms): 237 s on 8 vCPUs (Intel Xeon).", "rev-vdW-DF2 single point, with a search for lower electronic states (108 atoms): 120 s on 16 vCPUs (Intel Xeon).", "optB88-vdW single point, with a search for lower electronic states (108 atoms): 57 s on 16 vCPUs (AMD EPYC).", "HSE06-D3(BJ) single point, with a search for lower electronic states (108 atoms): 639 s on 16 vCPUs (AMD EPYC).", "ωB97M-V single point, with a search for lower electronic states (108 atoms): 1,951 s on 16 vCPUs (AMD EPYC).", "rev-vdW-DF2 single points on 5 structures in the DFT code, with a search for lower electronic states (108 atoms): 485 s on 16 vCPUs (Intel Xeon).", "optB88-vdW single points on 5 structures in the DFT code, with a search for lower electronic states (108 atoms): 370 s on 16 vCPUs (Intel Xeon).", "HSE06-D3(BJ) single points on 5 structures in the DFT code, with a search for lower electronic states (108 atoms): 2,535 s on 16 vCPUs (AMD EPYC).", "ωB97M-V single points on 5 structures in the DFT code, with a search for lower electronic states (108 atoms): 11,659 s on 16 vCPUs (AMD EPYC).", "r²SCAN+rVV10 force constants by finite differences in the DFT code, 7 runs (96 to 108 atoms): 449 to 2,277 s each on 16 vCPUs (AMD EPYC, Intel Xeon).", "r²SCAN+rVV10 force constants by finite differences in the DFT code (12 atoms): 531 s on 8 vCPUs (Intel Xeon)."]}